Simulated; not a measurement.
{"material": "amorphous SiO₂/largely crystalline HfO₂ with an oxide layer of 50% Ca and 50% V", "family": "dipole layers between amorphous silica and largely crystalline hafnia", "design": {"dopant": "V", "codopant": "Ca", "share": 50}, "added_cations_1e14_per_cm2": {"Ca": 3.63, "V": 3.63}, "method": "Learned potentials made this structure. NEP89 quenched the two films, and PET-MAD relaxed them, and then, with every mass set to 25 u, melted the middle of the stack at 5000 K, held it at 3200 K for 4.5 ps, cooled it to 1400 K in 9 ps and then to 100 K, and relaxed it. r²SCAN at 500 eV (PAW, Γ point, dipole correction) then relaxed it for up to 12 steps, towards 0.12 eV/Å. Atoms tagged 0 stayed where the potentials put them, and those tagged 2 moved as one body. The undoped stacks' and crystalline oxides' values were calculated beforehand in the DFT code, with the same PAW files. A threshold shift is the vacuum step of a blank, which is the same stack with a layer of HfO₂, less this stack's.", "check_against_measurements": "This method missed its check: for six elements, differences between mean shifts were 0.32 V off, where 0.25 was allowed and predicting no change gives 0.44. That supports a large change's direction, and not its size. The other quantities are unchecked. No measured shift was compared for Ca. No measured shift was compared for V.", "limits": "There is no silicon channel, gate metal or fixed charge, and the layer was put at the interface by hand. The potentials have no explicit long-range electrostatics. PET-MAD's energies favour large dipoles more than r²SCAN's do, so it probably exaggerates differences between layers. The slab's free faces can set its gap. The melt's height is fixed by an assumed volume for each oxide, which the added thickness mostly repeats.", "note": "This is one small glass. Its step scatters from glass to glass by 0.6 to 1.2 V, depending on the layer, so only the mean of many is a prediction. A state's shares are as the DFT code divides it among the atoms, and another division would give other shares.", "zero_of_the_shifts": "The blank only adds HfO₂ to HfO₂, which should shift nothing, yet its vacuum step lies 0.26 ± 0.05 V from that of the stack with no layer, for an unknown cause. So the zero of these shifts is unsure by about that much, and those from the blank were mostly more negative than the measured ones.", "threshold_shift_of_all_cells_V": {"mean": -0.454, "standard_error": 0.074, "cells": 126, "mean_from_the_stack_with_no_layer": -0.197}, "r2SCAN": {"vacuum_step_hafnia_less_silica_eV": 0.404, "slab_gap_eV": 2.331, "highest_filled_state_shares": {"O": 0.95, "Si": 0.0, "Hf": 0.04, "Ca": 0.0, "V": 0.0}, "lowest_empty_state_shares": {"O": 0.32, "Si": 0.0, "Hf": 0.01, "Ca": 0.01, "V": 0.66}, "threshold_shift_V": -1.2, "largest_force_left_eV_per_angstrom": 0.081, "dopants": {"Ca": {"effective_coordination_number": 4.21, "oxygen_bond_angstrom": 2.335, "share_of_its_oxygens_on_Si": 0.47, "share_of_its_oxygens_on_Hf": 0.27}, "V": {"effective_coordination_number": 3.65, "oxygen_bond_angstrom": 1.706, "share_of_its_oxygens_on_Si": 0.27, "share_of_its_oxygens_on_Hf": 0.27}}, "Si_O_Si_bridges": 42, "oxygens_on_one_Si": 11, "O_O_bonds": 0}, "structure_from_the_learned_potentials": {"cell_angstrom": [10.5, 10.5, 29.0], "elements": "O Si O O Si O O O Si O O O Si Si O O Si O O Si Si Si O O O O O O O Si Si O O Si O Si Si O Si O O O O O O O Si O O Si O Si O Si O Si O O O Si O O O Si O O Si Si O O O O O O Hf O O Hf O Hf O Hf O O Hf O O O O O O Hf O O Hf Hf O O Hf O Hf O O O O O O Hf Hf Hf O Hf O Hf Hf O Hf O O O O Hf O O O Hf Hf O O Hf O O O Hf O O Hf O O O Hf O O O O O Ca V O Ca V Ca O O O O O V O O O V Ca O O O", "tags": "1110100111100111100000000110110111001101000010001111101001101001000010112221222212112121221121211111221121111122211211221122122112221211122212211111111111111111111111", "positions_angstrom": [[10.156, 4.606, 16.896], [9.255, 3.323, 16.58], [6.023, 6.21, 8.951], [5.727, 4.44, 7.179], [4.937, 8.791, 11.254], [9.86, 3.636, 5.779], [4.069, 10.345, 7.518], [1.014, 8.387, 12.556], [0.69, 1.801, 11.763], [6.798, 3.804, 9.503], [5.347, 8.263, 12.668], [3.89, 1.062, 5.175], [5.192, 7.603, 5.963], [6.099, 0.968, 10.652], [0.813, 4.763, 9.716], [3.242, 5.736, 8.96], [1.645, 6.021, 9.111], [2.062, 2.992, 5.528], [9.553, 6.292, 5.937], [6.739, 4.906, 8.336], [4.602, 10.347, 5.972], [10.162, 10.208, 6.405], [0.714, 2.523, 7.715], [4.682, 3.587, 5.091], [3.867, 2.398, 7.434], [9.038, 9.178, 10.572], [2.252, 1.448, 12.128], [0.279, 1.008, 5.608], [8.879, 2.273, 8.852], [8.766, 8.903, 9.099], [3.622, 2.554, 5.814], [1.484, 7.25, 10.173], [4.87, 1.487, 11.616], [1.416, 8.741, 14.134], [6.201, 0.14, 6.14], [4.479, 6.776, 8.807], [1.28, 6.991, 11.782], [0.425, 1.401, 10.201], [4.22, 1.172, 8.46], [3.133, 1.116, 9.65], [7.399, 4.626, 5.203], [4.439, 8.884, 5.265], [8.222, 4.952, 7.65], [5.248, 6.187, 5.169], [5.686, 1.305, 9.107], [1.017, 6.368, 7.645], [5.783, 4.693, 5.586], [9.318, 7.638, 8.273], [1.709, 4.444, 14.536], [10.468, 4.574, 11.112], [3.6, 9.765, 11.515], [3.414, 0.837, 11.223], [10.281, 1.054, 12.822], [8.778, 4.847, 6.103], [6.154, 9.858, 10.783], [7.301, 9.563, 6.643], [8.658, 9.953, 5.864], [0.672, 3.407, 11.953], [6.688, 6.433, 16.379], [10.303, 7.266, 7.029], [7.472, 1.757, 10.983], [10.142, 0.188, 7.959], [4.367, 7.405, 7.334], [8.053, 2.973, 10.058], [7.586, 9.566, 8.245], [0.325, 8.695, 6.375], [10.347, 1.604, 8.726], [0.586, 2.57, 6.1], [8.967, 4.04, 10.839], [6.732, 8.081, 6.24], [2.43, 9.961, 14.356], [4.481, 7.886, 9.983], [8.737, 9.376, 21.895], [5.238, 6.653, 22.094], [1.739, 8.127, 23.48], [10.262, 9.824, 17.173], [3.48, 1.731, 23.903], [10.485, 0.291, 22.373], [5.231, 4.124, 21.897], [10.485, 5.54, 22.38], [0.081, 5.22, 20.148], [5.24, 8.126, 23.484], [3.524, 5.27, 20.289], [5.42, 8.894, 15.743], [6.986, 0.289, 22.381], [1.822, 7.585, 18.189], [6.984, 1.729, 23.909], [5.55, 2.445, 14.918], [10.488, 9.422, 23.847], [1.736, 6.652, 22.092], [1.811, 7.337, 14.836], [8.691, 4.048, 19.718], [1.734, 1.403, 22.088], [5.131, 2.59, 18.119], [8.732, 2.876, 23.484], [1.62, 8.994, 19.71], [3.564, 0.032, 20.3], [7.079, 8.052, 19.915], [6.877, 1.354, 18.497], [1.904, 2.391, 18.215], [1.732, 2.875, 23.481], [6.991, 9.422, 23.857], [10.219, 1.978, 16.527], [7.876, 8.595, 17.411], [3.487, 6.983, 23.903], [7.151, 0.955, 16.45], [3.51, 2.729, 20.143], [5.222, 3.866, 19.801], [0.224, 1.133, 18.374], [3.484, 6.562, 18.725], [10.484, 1.728, 23.905], [3.486, 5.54, 22.378], [8.737, 6.653, 22.093], [3.551, 1.28, 18.717], [1.71, 3.792, 19.745], [8.735, 1.406, 22.091], [0.186, 6.199, 18.187], [6.99, 2.781, 19.994], [3.49, 9.425, 23.855], [10.489, 6.98, 23.908], [1.946, 10.424, 18.316], [8.715, 9.334, 19.77], [5.243, 9.374, 21.898], [5.236, 1.402, 22.095], [6.856, 5.287, 20.234], [8.739, 8.126, 23.481], [6.985, 5.538, 22.382], [10.228, 7.997, 19.472], [1.968, 5.117, 18.263], [3.485, 0.289, 22.378], [6.975, 4.171, 23.858], [1.742, 9.374, 21.894], [3.419, 8.009, 20.137], [5.232, 2.877, 23.483], [6.878, 0.045, 20.242], [0.087, 10.447, 20.23], [5.217, 9.177, 19.791], [8.726, 4.126, 21.9], [6.99, 6.979, 23.909], [1.732, 4.124, 21.898], [6.819, 6.562, 18.575], [10.478, 4.171, 23.854], [3.481, 4.174, 23.855], [7.178, 0.643, 13.749], [10.459, 6.0, 11.869], [5.207, 0.061, 18.305], [4.745, 10.006, 13.969], [2.56, 5.779, 14.24], [8.271, 3.198, 15.242], [0.965, 1.216, 14.762], [7.081, 1.795, 14.993], [5.474, 4.377, 16.133], [10.439, 9.341, 14.641], [5.171, 5.238, 18.258], [8.664, 5.792, 18.576], [10.078, 7.291, 16.484], [4.062, 5.582, 14.922], [9.5, 8.777, 16.16], [8.024, 8.548, 14.857], [5.114, 7.762, 18.294], [8.728, 0.538, 18.652], [6.822, 8.118, 16.027], [8.804, 9.785, 12.81], [10.34, 2.747, 19.647], [8.184, 3.144, 17.847], [2.525, 6.196, 12.446]]}, "structure_after_r2SCAN": {"cell_angstrom": [10.5, 10.5, 29.0], "elements": "O Si O O Si O O O Si O O O Si Si O O Si O O Si Si Si O O O O O O O Si Si O O Si O Si Si O Si O O O O O O O Si O O Si O Si O Si O Si O O O Si O O O Si O O Si Si O O O O O O Hf O O Hf O Hf O Hf O O Hf O O O O O O Hf O O Hf Hf O O Hf O Hf O O O O O O Hf Hf Hf O Hf O Hf Hf O Hf O O O O Hf O O O Hf Hf O O Hf O O O Hf O O Hf O O O Hf O O O O O Ca V O Ca V Ca O O O O O V O O O V Ca O O O", "tags": "1110100111100111100000000110110111001101000010001111101001101001000010112221222212112121221121211111221121111122211211221122122112221211122212211111111111111111111111", "positions_angstrom": [[9.951, 4.135, 16.919], [9.042, 2.856, 16.654], [6.031, 6.218, 8.943], [5.727, 4.44, 7.179], [4.93, 8.775, 11.246], [9.86, 3.636, 5.779], [4.069, 10.345, 7.518], [1.074, 8.263, 12.576], [0.656, 1.707, 11.784], [6.779, 3.791, 9.485], [5.341, 8.162, 12.619], [3.89, 1.062, 5.175], [5.192, 7.603, 5.963], [6.092, 0.955, 10.642], [0.848, 4.706, 9.724], [3.254, 5.714, 8.933], [1.654, 5.982, 9.107], [2.062, 2.992, 5.528], [9.553, 6.292, 5.937], [6.739, 4.906, 8.336], [4.602, 10.347, 5.972], [10.162, 10.208, 6.405], [0.714, 2.523, 7.715], [4.682, 3.587, 5.091], [3.867, 2.398, 7.434], [9.002, 9.104, 10.592], [2.236, 1.42, 12.118], [0.279, 1.008, 5.608], [8.872, 2.266, 8.828], [8.722, 8.86, 9.119], [3.622, 2.554, 5.814], [1.497, 7.193, 10.182], [4.871, 1.503, 11.586], [1.408, 8.547, 14.181], [6.201, 0.14, 6.14], [4.479, 6.776, 8.807], [1.306, 6.88, 11.781], [0.401, 1.358, 10.2], [4.22, 1.172, 8.46], [3.142, 1.092, 9.653], [7.399, 4.626, 5.203], [4.439, 8.884, 5.265], [8.222, 4.952, 7.65], [5.248, 6.187, 5.169], [5.693, 1.296, 9.088], [1.017, 6.368, 7.645], [5.783, 4.693, 5.586], [9.318, 7.638, 8.273], [1.586, 4.333, 14.497], [10.459, 4.514, 11.102], [3.615, 9.759, 11.549], [3.421, 0.827, 11.237], [10.284, 0.874, 12.816], [8.778, 4.847, 6.103], [6.129, 9.845, 10.758], [7.301, 9.563, 6.643], [8.658, 9.953, 5.864], [0.565, 3.312, 11.969], [6.599, 5.875, 16.381], [10.303, 7.266, 7.029], [7.466, 1.746, 10.962], [10.142, 0.188, 7.959], [4.367, 7.405, 7.334], [8.037, 2.959, 10.035], [7.586, 9.566, 8.245], [0.325, 8.695, 6.375], [10.347, 1.604, 8.726], [0.586, 2.57, 6.1], [8.947, 4.051, 10.778], [6.732, 8.081, 6.24], [2.376, 9.8, 14.436], [4.453, 7.895, 9.962], [8.549, 8.821, 21.938], [5.05, 6.098, 22.137], [1.55, 7.572, 23.523], [10.087, 9.347, 17.193], [3.292, 1.177, 23.947], [10.296, -0.264, 22.417], [5.043, 3.569, 21.94], [10.296, 4.985, 22.424], [-0.101, 4.69, 20.19], [5.052, 7.572, 23.528], [3.339, 4.719, 20.319], [5.396, 8.339, 15.673], [6.798, -0.266, 22.424], [1.652, 7.072, 18.246], [6.796, 1.174, 23.952], [5.35, 1.874, 14.933], [10.3, 8.868, 23.89], [1.548, 6.098, 22.135], [1.915, 7.154, 14.823], [8.503, 3.539, 19.777], [1.546, 0.848, 22.131], [4.954, 2.058, 18.16], [8.544, 2.321, 23.528], [1.465, 8.481, 19.757], [3.358, -0.528, 20.33], [6.929, 7.538, 19.868], [6.691, 0.826, 18.566], [1.717, 1.872, 18.243], [1.544, 2.32, 23.524], [6.803, 8.868, 23.9], [9.995, 1.512, 16.576], [7.775, 8.08, 17.294], [3.299, 6.428, 23.947], [6.997, 0.459, 16.477], [3.321, 2.185, 20.182], [5.033, 3.334, 19.836], [0.034, 0.614, 18.417], [3.302, 6.035, 18.772], [10.296, 1.173, 23.948], [3.298, 4.985, 22.422], [8.549, 6.099, 22.136], [3.361, 0.75, 18.766], [1.524, 3.268, 19.786], [8.546, 0.851, 22.135], [0.008, 5.699, 18.23], [6.801, 2.245, 20.051], [3.302, 8.87, 23.898], [10.301, 6.426, 23.951], [1.764, 9.905, 18.352], [8.551, 8.816, 19.841], [5.055, 8.819, 21.942], [5.048, 0.847, 22.138], [6.654, 4.763, 20.255], [8.551, 7.572, 23.525], [6.797, 4.984, 22.425], [10.05, 7.486, 19.502], [1.773, 4.597, 18.307], [3.297, -0.266, 22.421], [6.787, 3.616, 23.902], [1.554, 8.819, 21.937], [3.252, 7.463, 20.184], [5.044, 2.322, 23.526], [6.693, -0.493, 20.286], [-0.084, 9.929, 20.264], [5.043, 8.635, 19.826], [8.538, 3.571, 21.944], [6.801, 6.424, 23.952], [1.544, 3.569, 21.941], [6.633, 6.02, 18.578], [10.289, 3.616, 23.898], [3.293, 3.619, 23.898], [7.159, 0.238, 13.769], [10.452, 5.939, 11.858], [5.03, -0.468, 18.353], [4.695, 9.729, 14.09], [2.566, 5.568, 14.199], [8.032, 2.767, 15.321], [0.832, 0.946, 14.831], [6.933, 1.329, 15.047], [5.33, 3.876, 16.139], [10.398, 9.037, 14.67], [4.984, 4.702, 18.264], [8.493, 5.294, 18.634], [10.042, 6.813, 16.459], [4.045, 5.188, 14.856], [9.408, 8.28, 16.147], [8.034, 7.989, 14.77], [4.935, 7.228, 18.328], [8.539, 0.001, 18.689], [6.792, 7.541, 15.922], [8.84, 9.485, 12.863], [10.142, 2.23, 19.67], [7.981, 2.659, 17.912], [2.522, 6.016, 12.405]]}, "run_times": ["melt and quench of 2 cells with the learned potential PET-MAD, 64 runs (166 atoms): 2,355 to 5,177 s each on 4 vCPUs (AMD EPYC, Intel Xeon).", "r²SCAN relaxation, 128 runs (166 atoms): 123 to 894 s each on 16 vCPUs (AMD EPYC, Intel Xeon).", "HSE06 single point, 4 runs (166 atoms): 862 to 1,132 s each on 16 vCPUs (Intel Xeon)."]}